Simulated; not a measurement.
{"formula": "ZrRuRhAl", "space_group": "F-43m", "property": "surface energy and work function", "of": {"face": "(1 1 0)", "termination": "ZrRuRhAl, with ZrRuRhAl at 2.22 Å beneath it as cut"}, "method": {"name": "r²SCAN on a slab", "program": "dft", "known_error": "In our r²SCAN tests, work functions were 0.2 eV too low on average and up to 0.7 (37 faces of 16 crystals), and five elements' mean surface energies within 21% of measurement; compounds' are untested."}, "notes": ["The surface stress is rough: in our test on one face of a metal, it went from 0.8 to 1.9 N/m with the mesh and the thickness.", "The cut breaks 14.4 Ru–Rh (3.13 Å), 14.4 Zr–Al (3.13 Å), 7.2 Rh–Al (2.71 Å), 7.2 Ru–Al (2.71 Å), 7.2 Zr–Rh (2.71 Å) and 7.2 Zr–Ru (2.71 Å) bonds per nm², for the two new faces together.", "The slab is bare and stoichiometric. A learned potential (PET-OMat) chose its cut and starting positions, from which r²SCAN relaxed it. A reconstruction may have been missed, and no other thickness was tried."], "caution": "The crystal's structure or ground state is in some doubt; see the notes after the results.", "structure": {"cell": {"a": 6.267}, "sites": [["Zr", "4a", 0, 0, 0], ["Ru", "4c", 0.25, 0.25, 0.25], ["Rh", "4d", 0.75, 0.75, 0.75], ["Al", "4b", 0.5, 0.5, 0.5]], "relaxed_in": "r²SCAN", "starting_structure": "a calculated one from the Alexandria database", "slab": {"atoms": 28, "thickness_A": 15.5, "surface_cell": {"a": 4.43, "b": 6.27, "gamma": 90.0}}}, "values": {"surface_energy_J_per_m2": 2.29, "work_function_eV": 4.21, "tensile_surface_stress_averaged_over_directions_N_per_m": 3.5, "outer_atoms_move_out_from_slab_middle_A": {"Zr": 0.07, "Al": 0.0, "Ru": -0.13, "Rh": -0.14}}, "ground_state": {"method": "r²SCAN", "program": "dft", "energy_above_hull_meV_per_atom": 0, "magnetic_order": "none"}, "notes_on_the_results": {"notes": ["The remaining notes are on the crystal's structure and ground state.", "The ground state's bands, in r²SCAN, touch or overlap only slightly, and that functional can close a real gap."]}, "run_times": {"this_property": ["The learned potential PET-OMat, first guess at the structure, which DFT may not use (4 atoms): 12 s on 4 vCPUs (Intel Xeon).", "The learned potential PET-OMat, screening and relaxations of candidate slabs, 3 runs (at most 112 atoms): from 34 s (1 face) to 74 s (8 faces) on 16 vCPUs (AMD EPYC), summing to 2.4 min.", "r²SCAN relaxation in a fixed cell, 5 runs (cell with vacuum): from 23 s (16 atoms, 81 k-points, 5 steps) to 98 s (32 atoms, 45 k-points, 5 steps) on 16 vCPUs (Intel Xeon), summing to 5.3 min.", "r²SCAN single point, 6 runs: from 7 s (16 atoms, 169 k-points, cell with vacuum) to 67 s (8 atoms, 1,872 k-points) on 16 vCPUs, summing to 3.6 min.", "r²SCAN single point, 4 runs: from 50 s (4 atoms, 3,042 k-points) to 1.7 min (4 atoms, 3,510 k-points) on 4 vCPUs (Intel Xeon), summing to 4.8 min.", "Together these used 3.4 vCPU-hours.", "These runs were for 5 cuts of its faces together."]}}